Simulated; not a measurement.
{"formula": "VMo2Si", "space_group": "P4_2/mmc", "property": "relaxed structure and formation energy", "method": {"name": "r²SCAN", "program": "dft", "known_error": "On alloys and other crystals with few anions or none in our tests, it missed measured formation enthalpies by 0.05 eV per atom and volumes by 1.5% on average. Its competing phases and elements may have used any of our builds. Put on one zero, their energies agreed within 0.13 meV per atom in nine of ten, but about one magnetic run in fifty ended in another state."}, "notes": ["A learned potential took the relaxation's first steps, and DFT finished it. No distortion of lower symmetry was looked for, except any that an order of spins or orbitals brings, so the crystal may be unstable against one.", "The hull is built from a list of measured and predicted phases of these elements, in the same method. Most of those were relaxed by a learned potential and then loosely by DFT, which in a few left the potential's cell as it was.", "In our tests the cohesive energies of 22 transition metals missed by 0.4 eV per atom on average, and a compound carries its elements' errors in proportion.", "The states at the Fermi level are averaged over about 0.1 eV.", "The formation energy is relative to bcc V, bcc Mo and diamond Si."], "values": {"formation_energy_eV_per_atom": -0.431, "energy_above_hull_meV_per_atom": 30, "cohesive_energy_eV_per_atom": 5.58, "band_gap_eV": 0.0, "states_at_fermi_level_per_eV_per_atom": 0.49, "unenhanced_sommerfeld_coefficient_mJ_per_K2_per_mol_of_atoms": 1.14, "density_g_per_cm3": 8.03, "volume_Å3_per_atom": 14.01, "magnetic_order": "none", "dimensions_of_bonding": 3, "is_polar": false, "nearest_neighbours_Å": {"V–V": 2.37, "Mo–Mo": 2.42, "Mo–Si": 2.66}, "neighbours": {"V": "2 V at 2.37 Å (180° apart), 4 Si at 2.70 Å and 8 Mo at 2.96 Å", "Mo": "6 Mo (1 at 2.42, 1 at 2.44 and 4 at 2.94 Å), 4 Si (2 at 2.66 and 2 at 2.72 Å) and 4 V at 2.96 Å", "Si": "8 Mo (4 at 2.66 and 4 at 2.72 Å) and 4 V at 2.70 Å [icosahedron]"}, "lowest_mixture_of_other_formulas": [{"formula": "V3Mo3Si2", "space_group": "R32", "share_of_atoms": 0.5, "formation_energy_eV_per_atom": -0.515, "structure_is_from": "the Materials Project"}, {"formula": "VMo5Si2", "space_group": "P-4m2", "share_of_atoms": 0.5, "formation_energy_eV_per_atom": -0.399, "structure_is_from": "OQMD"}], "energy_above_that_mixture_meV_per_atom": 26}, "structure": {"cell": {"a": 4.858, "c": 4.747}, "sites": [["V", "2e", 0, 0, 0.25], ["Mo", "4k", 0.2487, 0.5, 0.5], ["Si", "2c", 0, 0.5, 0]], "relaxed_in": "r²SCAN", "before_relaxation": {"source": "a calculated one from the Open Quantum Materials Database", "space_group": "P4_2/mmc", "cell": {"a": 4.895, "c": 4.751}, "sites": [["V", "2e", 0, 0, 0.25], ["Mo", "4k", 0.2486, 0.5, 0.5], ["Si", "2c", 0, 0.5, 0]]}}, "notes_on_the_results": {"notes": ["The crystal lies 30 meV per atom above another structure of this formula, one from OQMD in space group Ama2. That structure has a formation energy of −0.461 eV per atom and 13.9 Å³ per atom, and is listed with 8 atoms in its primitive cell. On its own mesh of k-points, that structure's gap is zero in r²SCAN.", "No lower state came from starting with parallel or opposed spins."]}, "run_times": {"relaxation_and_ground_state": ["The learned potential PET-OMat, first guess at the structure, which DFT may not use (8 atoms): 10 s on 4 vCPUs (AMD EPYC).", "r²SCAN single point, 9 runs: from 6 s (8 atoms, 5×5×5 k-mesh, spin-polarised) to 38 s (8 atoms, 288 k-points, spin-polarised, light settings) on 4 vCPUs, summing to 2.9 min.", "r²SCAN single point, 2 runs (16 atoms, 144 k-points, spin-polarised, light settings): 6 to 12 s each on 16 vCPUs (AMD EPYC).", "r²SCAN relaxation (8 atoms, 320 k-points, 4 steps): 11 s on 4 vCPUs (AMD EPYC).", "r²SCAN relaxation (8 atoms, 768 k-points, 4 steps): 7 s on 16 vCPUs (Intel Xeon).", "r²SCAN single point with band energies (8 atoms, 384 k-points, bands at 193 k-points): 17 s on 4 vCPUs (Intel Xeon).", "Together these used 21 vCPU-minutes."]}}